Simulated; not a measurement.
{"formula": "As2TeSe2", "space_group": "R-3m", "property": "Seebeck coefficient against doping and temperature", "of": {"carriers": "holes"}, "method": {"name": "Boltzmann equation at a constant relaxation time, on r²SCAN's bands with spin–orbit coupling and without rVV10", "program": "The DFT code and BoltzTraP2 26.3.1", "known_error": "In our tests on 18 doped crystals with gaps under 1 eV in r²SCAN, it missed 76 measured coefficients by 24 μV/K in the median, and nine in ten by under 100. Our checks add no k-points between the lines that a note describes, so a value can occasionally be off by several times what they show, above all where many bands cross near an edge, as in a supercell."}, "notes": ["The undoped values hang on the gap, and the coefficient above all on the assumption that electrons and holes have the same relaxation time. At 300 K they hold only for a perfect crystal, since a real one's defects can outnumber so few carriers.", "Each mass is that of one parabolic band with as many holes and the same conductivity or Seebeck coefficient. Those are of the holes alone, and count the undoped crystal's own among them.", "The values without an axis are for grains of all orientations side by side.", "While one sign of carrier conducts, the coefficient depends on how the relaxation time changes with energy, and not on its length. The second set of values has scattering in proportion to the density of states, which in doped crystals missed measurements by more, nearly always falling short, and sometimes had the wrong sign.", "Doping only moves the Fermi level in the static crystal's bands, which is crude at 10²¹ per cm³. Phonon drag and polarons are left out, and whether the crystal can be so doped or so heated isn't calculated."], "caution": "Some of these results are doubtful; see the notes after them.", "structure": {"cell": {"a": 3.872, "c": 28.462}, "sites": [["As", "6c", 0, 0, 0.4009], ["Te", "3a", 0, 0, 0], ["Se", "6c", 0, 0, 0.2161]], "relaxed_in": "r²SCAN+rVV10", "starting_structure": "a calculated one from the Alexandria database"}, "values": {"net_doping_per_cm3": [1e+18, 1e+19, 1e+20, 1e+21], "seebeck_coefficient_microvolt_per_K": {"300 K": [516, 325, 154, 57], "600 K": [-85, 311, 248, 104], "900 K": [-101, -22, 265, 147]}, "seebeck_coefficient_with_scattering_by_density_of_states_microvolt_per_K": {"300 K": [406, 240, 86, 21], "600 K": [-267, -74, 157, 50], "900 K": [-179, -178, 40, 80]}, "seebeck_coefficient_by_axis_microvolt_per_K": {"a": {"300 K": [526, 337, 164, 63], "600 K": [-129, 297, 261, 114], "900 K": [-126, -50, 270, 156]}, "c": {"300 K": [502, 310, 138, 40], "600 K": [47, 339, 222, 78], "900 K": [-11, 70, 254, 122]}}, "conductivity_over_relaxation_time_1e18_per_ohm_m_s": {"300 K": [0.095, 0.93, 8.1, 51], "600 K": [0.58, 0.83, 6.5, 49], "900 K": [3.0, 2.8, 6.0, 46]}, "conductivity_over_relaxation_time_by_axis_1e18_per_ohm_m_s": {"a": {"300 K": [0.083, 0.82, 7.5, 56], "600 K": [0.65, 0.83, 6.4, 53], "900 K": [3.5, 3.3, 6.3, 51]}, "c": {"300 K": [0.12, 1.2, 9.4, 43], "600 K": [0.43, 0.83, 6.6, 39], "900 K": [2.0, 2.0, 5.3, 35]}}, "undoped_seebeck_coefficient_microvolt_per_K": {"300 K": -272, "600 K": -152, "900 K": -109}, "undoped_seebeck_coefficient_with_scattering_by_density_of_states_microvolt_per_K": {"300 K": -516, "600 K": -265, "900 K": -179}, "undoped_seebeck_coefficient_by_axis_microvolt_per_K": {"a": {"300 K": -349, "600 K": -190, "900 K": -134}, "c": {"300 K": -57, "600 K": -30, "900 K": -20}}, "undoped_conductivity_over_relaxation_time_1e18_per_ohm_m_s": {"300 K": 0.011, "600 K": 0.62, "900 K": 3.1}, "undoped_conductivity_over_relaxation_time_by_axis_1e18_per_ohm_m_s": {"a": {"300 K": 0.013, "600 K": 0.72, "900 K": 3.6}, "c": {"300 K": 0.0089, "600 K": 0.44, "900 K": 2.0}}, "undoped_carriers_of_each_sign_per_cm3": {"300 K": 3e+16, "600 K": 2.4e+18, "900 K": 1.6e+19}, "fermi_level_below_the_valence_band_top_eV": {"300 K": [-0.09, -0.03, 0.05, 0.2], "600 K": [-0.19, -0.13, 0.0, 0.18], "900 K": [-0.22, -0.2, -0.07, 0.15]}, "conductivity_mass_in_electron_masses": {"300 K": [0.3, 0.3, 0.35, 0.55], "600 K": [0.41, 0.41, 0.43, 0.58], "900 K": [0.5, 0.5, 0.51, 0.62]}, "seebeck_mass_in_electron_masses": {"300 K": [1.2, 1.2, 1.4, 1.9], "600 K": [1.5, 1.5, 1.6, 1.9], "900 K": [1.7, 1.7, 1.8, 2.0]}, "highest_power_factor_over_relaxation_time_1e10_W_per_m_K2_s": {"300 K": 19, "600 K": 54, "900 K": 99}, "doping_at_that_power_factor_per_cm3": {"300 K": 1e+20, "600 K": 6e+20, "900 K": 1e+21}, "seebeck_coefficient_at_that_power_factor_microvolt_per_K": {"300 K": 142, "600 K": 132, "900 K": 147}, "gap_of_these_bands_eV": 0.31}, "ground_state": {"method": "r²SCAN+rVV10", "program": "dft", "energy_above_hull_meV_per_atom": 72, "magnetic_order": "none"}, "notes_on_the_results": {"notes": ["The undoped crystal's own electrons and holes change the coefficient by 10 μV/K or more up to 10¹⁹ per cm³ at 600 K and up to 10²⁰ at 900 K, and the second set's often at heavier doping and lower temperature too. Those values, of which some even have their sign reversed, hang on the gap, and on giving electrons and holes the same relaxation time. r²SCAN usually makes a gap too narrow. HSE06 gives these bands a gap of 0.52 eV.", "The bands have a gap of 0.31 eV, against a gap of 0.35 eV without spin–orbit coupling.", "Within 0.3 eV of their top, the valence bands have maxima at a point near k = (0, 0.11, 1.19) (6 valleys) and at Γ (one valley, 0.11 eV lower). Here k is in the reciprocal axes of the conventional cell. Valleys with a barrier of under 15 meV between them count as one. Where two bands cross, the interpolation can make the crossing look like a valley.", "The sums count the calculated bands' states within 1.2 eV of the band edges, with BoltzTraP2's limit on the Fermi function's argument (fd._FD_XMAX) set to 60. For the second set, our script finds the mean squared velocity at each energy in bins of 0.005 meV, on up to eight randomly shifted k-meshes.", "BoltzTraP2 interpolated the bands from 1,576 k-points that symmetry leaves distinct, and misses further points near the edges by about 1 meV. The crystal's lattice planes lie up to 9.5 Å apart, so each k-point near a band edge was put on a line of 12 across the zone, at right angles to those planes. As a check, the sums were repeated with lines of half as many, and with a Fourier series that is smoother from one line to the next, each time with other random shifts. That changes the given tables of Seebeck coefficients and conductivities by 4% or less, with a coefficient's size taken as at least 86 μV/K and at most 500.", "The highest power factor is sought among the dopings of 10¹⁷ to 10²¹ per cm³ that give the coefficient the carriers' own sign, and leave the Fermi level within 0.5 eV of the gap. At 900 K it is still rising at one of those limits.", "The remaining notes are on the crystal's structure and ground state.", "Another structure of this formula, one built by analogy with a form of Sb₂TeSe₂, in space group R3m, lies 51 meV per atom below the crystal.", "In r²SCAN+rVV10, a gap as narrow as this crystal's is often half the real one, or less."]}, "run_times": {"this_property": ["r²SCAN single point, 2 runs (5 atoms): 7 s (100 k-points) and 11 s (432 k-points) on 4 vCPUs (AMD EPYC).", "r²SCAN single point with band energies, 4 runs (5 atoms, 242 k-points): from 9 s (bands at 58 k-points) to 14 s (bands at 106 k-points) on 4 vCPUs (AMD EPYC), summing to 41 s.", "r²SCAN+SOC single point with band energies, 4 runs (5 atoms, 169 k-points): from 7 s (bands at 49 k-points) to 27 s (bands at 186 k-points) on 16 vCPUs, summing to 58 s.", "r²SCAN+SOC single point with band energies, 5 runs (5 atoms, 169 k-points): from 34 s (bands at 212 k-points) to 2.2 min (bands at 213 k-points) on 4 vCPUs (Intel Xeon), summing to 7.8 min.", "BoltzTraP2, band interpolation and Boltzmann transport, 3 runs (5 atoms, 6 bands): from 36 s to 2.6 min (both of those: 1,576 irreducible k-points) on 4 vCPUs, summing to 4.6 min.", "BoltzTraP2, band interpolation and search for valleys (5 atoms, 6 bands, 520 irreducible k-points): 26 s on 4 vCPUs (AMD EPYC).", "Together these used 71 vCPU-minutes."]}}